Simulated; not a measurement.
{"formula": "C6H4N2O7U", "space_group": "C2", "property": "magnetic ground state among collinear orders", "method": {"name": "r²SCAN+rVV10", "program": "dft", "known_error": "On compounds of Ce, Yb and the actinides in our tests, it told rightly whether a magnet has a net moment or is an antiferromagnet in 29 of 41, and gave moments to 30 of 43 that have no magnetic order."}, "notes": ["The values leave out spin–orbit coupling.", "Another structure of this formula may hold other molecules, as an isomer does, and then isn't a form of the same compound.", "Where empty 5f levels set the gap, that in r²SCAN+rVV10 can be far narrower than a hybrid functional's, and we haven't tested it against measurement.", "With spin–orbit coupling a gap in r²SCAN+rVV10 is usually too narrow, so it needn't be nearer the real one than the gap without."], "caution": "Some of these results are doubtful; see the notes after them.", "structure": {"cell": {"a": 9.095, "b": 11.585, "c": 9.787, "beta": 102.59}, "sites": [["U", "4c", 0.2278, -0.001, 0.3372], ["C", "4c", 0.1699, 0.7157, 0.8358], ["C", "4c", 0.1817, 0.7729, 0.5308], ["C", "4c", 0.2016, 0.5405, 0.2881], ["C", "4c", 0.2077, 0.5151, 0.1501], ["C", "4c", 0.2172, 0.8311, 0.7866], ["C", "4c", 0.223, 0.8565, 0.6487], ["O", "4c", 0.0433, 0.0453, 0.342], ["O", "4c", 0.0507, 0.7121, 0.8764], ["O", "4c", 0.0873, 0.4499, 0.66], ["O", "4c", 0.1392, 0.8881, 0.1297], ["O", "4c", 0.1626, 0.8134, 0.409], ["O", "4c", 0.1646, 0.6681, 0.5555], ["O", "4c", 0.2384, 0.1321, 0.1609], ["N", "4c", 0.2407, 0.4623, 0.3885], ["N", "4c", 0.2474, 0.9125, 0.8859], ["H", "4c", 0.0683, 0.8223, 0.1229], ["H", "4c", 0.1809, 0.8928, 0.0443], ["H", "4c", 0.1672, 0.6249, 0.3166], ["H", "4c", 0.1774, 0.5794, 0.0682]], "relaxed_in": "r²SCAN+rVV10", "starting_structure": "a measured one from the Crystallography Open Database"}, "values": {"magnetic_order": "none", "kind_of_order_is_decided_in_this_method": true, "net_moment_μB_per_formula_unit": 0.0}, "ground_state": {"method": "r²SCAN+rVV10", "program": "dft", "energy_above_hull_meV_per_atom": 192}, "notes_on_the_results": {"notes": ["Another structure of this formula, a measured one (COD 4503522) in space group P2_12_12_1, lies 25 meV per atom below the crystal.", "No moments survive from a start with parallel spins."]}}